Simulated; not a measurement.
{"formula": "KRu(SO4)2", "space_group": "C2/m", "property": "band gap", "method": {"name": "HSE06, without phonons or spin–orbit coupling", "program": "dft", "known_error": "In our one test on a magnet of a 4d or 5d metal HSE06's gap was about 2 eV wider than the measured one, and in 44 magnetic insulators of 3d metals it missed by 0.7 eV on average."}, "notes": ["Whether the gap is direct is judged in the zone of the magnetic cell, which is twice as large as the crystal's primitive cell and folds its bands.", "An atomic sphere holds only a third to three quarters of a 4d or 5d ion's spin.", "The remaining notes are on the crystal's structure and ground state.", "r²SCAN can choose the wrong magnetic order, or give one to a crystal that really has none."], "caution": "The crystal's structure or ground state is in some doubt; see the notes after the results.", "values": {"band_gap_eV": 2.42, "gap_type": "direct", "least_direct_gap_eV": 2.42, "sizes_of_the_largest_moments_within_atomic_spheres_μB": {"Ru": 0.65}}, "structure": {"cell": {"a": 8.097, "b": 5.183, "c": 7.868, "beta": 94.77}, "sites": [["K", "2a", 0, 0, 0], ["Ru", "2c", 0, 0, 0.5], ["S", "4i", 0.376, 0, 0.6984], ["O", "4i", 0.254, 0, 0.5496], ["O", "4i", 0.3112, 0, 0.864], ["O", "8j", 0.0125, 0.2678, 0.3129]], "relaxed_in": "r²SCAN", "starting_structure": "a calculated one from the Alexandria database"}, "ground_state": {"method": "r²SCAN", "program": "dft", "energy_above_hull_meV_per_atom": 0, "band_gap_eV": 0.78, "magnetic_order": "antiferromagnetic"}, "notes_on_the_results": {"notes": ["The remaining notes are on the crystal's structure and ground state.", "The ground state leaves out spin–orbit coupling, which is strong on Ru, and can change or remove the moments, and with them the order and any gap."]}, "run_times": {"this_property": ["HSE06 single point (24 atoms, 32 k-points, spin-polarised): 81 s on 16 vCPUs (Intel Xeon)."]}}